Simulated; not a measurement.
{"material": "amorphous Fe₆₇B₁₅Mo₁₀Al₈", "nominal_atomic_percent": {"Al": 8.0, "B": 15.0, "Fe": 67.0, "Mo": 10.0}, "how_its_cells_were_made": "The learned potential PET-OMat-S 1.0 cooled 4 melts of about 100 atoms (starting temperature 2800 to 3100 K) at 78 to 86 K/ps, with its pressure corrected to DFT's, to 45% of their starting temperature, and then to 300 K in a few ps. VASP, in r²SCAN at one k-point, with collinear spin from a ferromagnetic start, then relaxed each glass's atoms and volume at 0 K. So fast a quench leaves more disorder than a real glass has, and the composition may really crystallise or unmix.", "cell": "Number 2 of 4. One cell's values scatter about the glass's.", "atoms_in_the_cell": {"Al": 8, "B": 16, "Fe": 69, "Mo": 10}, "structure": {"method": "A learned potential's quench, relaxed in r²SCAN by VASP.", "cubic_cell_side_angstrom": 10.579, "positions_angstrom": {"Al": [[6.35, 2.21, 3.65], [4.75, 1.69, 7.87], [3.46, 6.85, 8.44], [0.02, 9.26, 9.96], [6.81, 10.18, 10.43], [9.8, 10.12, 3.7], [0.59, 3.46, 7.58], [2.85, 8.03, 6.07]], "B": [[0.32, 4.55, 9.66], [6.86, 8.98, 5.56], [0.28, 7.26, 6.76], [2.13, 1.94, 4.9], [8.24, 4.06, 0.82], [1.74, 4.36, 2.33], [3.45, 9.8, 2.84], [3.46, 4.58, 5.57], [8.9, 10.41, 8.23], [10.56, 5.53, 6.49], [8.44, 7.48, 1.36], [7.18, 5.93, 3.8], [7.64, 5.44, 8.8], [5.63, 10.15, 8.33], [9.1, 2.39, 0.62], [9.76, 3.59, 4.35]], "Fe": [[7.32, 8.93, 7.64], [4.4, 3.82, 10.27], [6.82, 6.92, 5.67], [6.33, 8.08, 1.11], [8.81, 1.74, 4.48], [1.66, 0.39, 3.74], [2.33, 2.93, 0.8], [8.39, 5.69, 2.15], [9.31, 1.78, 7.52], [9.12, 9.37, 1.3], [6.31, 3.55, 8.68], [9.72, 8.62, 7.8], [6.42, 4.28, 2.17], [10.52, 3.97, 0.99], [3.85, 5.01, 1.93], [0.6, 9.35, 5.77], [1.55, 8.63, 8.06], [1.12, 4.2, 5.11], [8.81, 6.36, 7.41], [4.04, 9.47, 0.55], [0.31, 1.37, 5.69], [6.6, 5.32, 10.58], [1.95, 5.49, 0.39], [4.68, 2.54, 1.83], [7.65, 4.06, 4.47], [2.28, 4.42, 8.96], [9.23, 3.89, 6.27], [0.83, 6.83, 4.85], [0.36, 2.26, 9.8], [3.2, 6.2, 4.21], [2.07, 5.67, 6.76], [4.43, 1.2, 10.35], [10.03, 7.67, 3.07], [5.39, 8.33, 9.45], [0.56, 0.33, 8.02], [4.59, 6.29, 6.18], [5.06, 8.6, 6.97], [6.04, 6.48, 8.18], [7.23, 2.23, 6.37], [2.96, 0.93, 1.82], [2.56, 2.03, 8.79], [9.13, 5.87, 4.84], [1.61, 6.54, 2.46], [7.16, 10.56, 4.23], [10.48, 5.07, 3.07], [8.77, 3.08, 2.55], [2.29, 7.94, 10.34], [4.29, 4.45, 7.71], [0.73, 2.66, 3.24], [1.96, 0.25, 10.26], [7.15, 0.97, 8.39], [0.56, 6.48, 8.8], [4.43, 6.51, 0.14], [2.09, 8.64, 3.93], [2.76, 2.9, 6.55], [5.53, 6.61, 2.8], [8.68, 10.49, 6.17], [5.34, 4.85, 4.37], [5.85, 0.19, 6.21], [9.01, 0.66, 10.05], [3.51, 9.94, 8.61], [5.06, 2.99, 5.81], [8.09, 0.77, 2.02], [10.52, 7.16, 0.78], [9.16, 5.65, 10.26], [9.0, 8.22, 5.53], [6.93, 4.75, 6.75], [3.61, 7.76, 2.12], [4.17, 0.82, 4.24]], "Mo": [[2.83, 0.18, 6.3], [5.56, 0.04, 2.16], [8.2, 7.73, 9.71], [8.78, 3.51, 9.21], [3.25, 3.31, 3.68], [0.16, 1.04, 1.51], [6.86, 2.32, 0.36], [1.33, 9.29, 1.73], [7.55, 8.18, 3.41], [4.89, 8.77, 4.33]]}}, "density": {"method": "The volume that VASP's r²SCAN gave after the learned potential's quench.", "known_error": "Against 31 measured amorphous metals it was 3% high on average, and its root-mean-square error in a change was 9%.", "g_per_cm3": 7.3}}